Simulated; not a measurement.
{"formula": "Cs(NH3)2Se", "space_group": "Cmcm", "property": "band gap", "method": {"name": "HSE06, without phonons or spin–orbit coupling", "program": "dft", "known_error": "In our tests HSE06 closed several narrow gaps, of up to 0.3 eV, and an optical one of 0.75 eV. A zero can also be false where the real crystal has a lower symmetry."}, "notes": ["The calculation keeps the crystal's symmetry, so it could miss a gap that needs orbitals or charges to order, or atoms to pair."], "caution": "The crystal's structure or ground state is in some doubt; see the notes after the results.", "values": {"band_gap_eV": 0.0}, "structure": {"cell": {"a": 10.137, "b": 9.367, "c": 5.227}, "sites": [["Cs", "4c", 0, 0.1627, 0.25], ["N", "8g", 0.1987, 0.8746, 0.25], ["H", "8g", 0.1657, 0.771, 0.25], ["H", "16h", 0.24, 0.3889, 0.0972], ["Se", "4c", 0, 0.5428, 0.25]], "relaxed_in": "r²SCAN+rVV10", "starting_structure": "a calculated one from the Alexandria database"}, "ground_state": {"method": "r²SCAN+rVV10", "program": "dft", "energy_above_hull_meV_per_atom": 20, "band_gap_eV": 0.0, "magnetic_order": "none"}, "notes_on_the_results": {"notes": ["The valence and conduction bands overlap, by at least 0.05 eV.", "The remaining notes are on the crystal's structure and ground state.", "The crystal's relaxation began in space group C2/c with 20 atoms in the primitive cell, and ended within 0.03 Å of the higher symmetry of space group Cmcm.", "The ground state's bands, in r²SCAN+rVV10, touch or overlap only slightly, and that functional can close a real gap."]}, "run_times": {"this_property": ["HSE06 single point with band energies (20 atoms, 64 k-points, bands at 1 k-point): 21 s on 16 vCPUs (Intel Xeon)."]}}